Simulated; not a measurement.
{"material": "A free film of tetragonal (P4₂/nmc) ZrO2 with (100) faces, 8 layers of cations thick, at its crystal's own lattice, with 1 × (O replaced by NH) on each face of the cell", "series": ["A free film of tetragonal (P4₂/nmc) ZrO2 with (100) faces, 8 layers of cations thick, at its crystal's own lattice, with both faces ended alike. What changes is the ending.", "A free film of a compound in the phase tetragonal (P4₂/nmc) with (100) faces, 8 layers of cations thick, at its crystal's own lattice, with 1 × (O replaced by NH) on each face of the cell. What changes is the compound.", "A free film of ZrO2 with faces that come from the fluorite cube's {110}, 8 layers of cations thick, at its crystal's own lattice, with 1 × (O replaced by NH) on each face of the cell. What changes is the phase and its face.", "A free film of tetragonal (P4₂/nmc) ZrO2 with (100) faces, 8 layers of cations thick, at its crystal's own lattice, with n × (O replaced by NH) on each face of the cell. What changes is the number n."], "method": "Plane-wave PAW DFT in VASP 6.6.1, with static nuclei and a 600 eV cutoff, on a neutral periodic film of Zr16O30N2H2 with 14 Å of vacuum and a dipole correction. It was cut from the crystal's r²SCAN+rVV10 structure (indexed on a cell of 3.595, 3.595 and 5.204 Å at 90.0°, 90.0° and 90.0°), with a face of 5.204 × 7.189 Å at 90.0°. Energies are on a 2×1 k-mesh that is shifted off Γ. Levels are on a 2×2 one with Γ, which can miss a band's edge, and so are HSE06's energies, as differences from r²SCAN+rVV10's. One-shot HSE06 is HSE06's energy and levels on r²SCAN+rVV10's orbitals, without self-consistency. There is no vibrational energy, substrate or electrode. The learned potential PET-MAD, with an electrostatic term of ours, relaxed 429 arrangements of a face on 1 cut of the crystal, with the inside held, and then 65 whole films. It also relaxed 3 starts made from the forms that like films take at another thickness or strain, in a smaller cell or in a like compound. This film comes from such a start. With steps from PET-MAD, r²SCAN+rVV10 relaxed 5 structures, and this is the lowest that keeps the phase. The others ended +0.03, +0.24, -0.44 and -0.45 eV from it. One that only DFT keeps may have little or no barrier against leaving its phase. No larger cell was searched, and no other phase unless this film or a like one fell into it. Every atom was free, with no symmetry. The other functionals' values are single points on that structure and on its crystal's. By our own marks, a film keeps its phase if at most a twentieth of its middle layers' bonds break, as few are new, and as vectors they lie within 0.3 Å of the crystal's on average, and keep 40% of the differences between their lengths. A bond that moves by over 1.2 Å counts as broken.", "known_errors": ["We have no measured energy for this sort of ending.", "The crystals' ionisation energies in HSE06, one-shot or self-consistent, against 9 from photoemission on oxides and GaN: 7% off on average (our mark is 10%), and 3 are too large in size; the changes between them are 71% off (mark 50%), and 24 of 27 go the right way. This missed our marks.", "A search with twice the effort, from another seed, found a lower form, by over 0.02 J/m², in 3 of 34 films with an ending or moved ions that keep their phase. The largest gain was 0.09 J/m², or 8% of their mean surface energy.", "The records give the forms so found, but a film with no such start may have missed as much.", "With hydrogen on the faces, the levels depend on which of several nearly tied arrangements is lowest. In 33 of our first 94 watered films with several forms, those within 0.1 eV of each other differed by over 0.5 eV in the vacuum's step, and by up to 1.9 eV, or 30% of an ionisation energy.", "In PBEsol, Quantum ESPRESSO's energies for each area differ from VASP's by 1.1% on average, in 82 of our bare films.", "On average over the 319 of our bare ZrO2 films that had both, one-shot HSE06 differs from self-consistent HSE06 by 0.2% in the energy for each area, +0.05 eV (+0.6%) in the ionisation energy and +0.12 eV (+2.4%) in the gap."], "doubts": ["Some of these results are doubtful; see the notes after them."], "thickness_at_the_crystal's_density_nm": 1.44, "r²SCAN+rVV10_phase": "Of the 96 bonds that its middle has as cut, it has broken 2, and it has made 0 new. As vectors they lie 0.28 Å from the crystal's, and have 68% of the differences between their lengths. The coordination there is 6.9. So it keeps its phase. It is only metastable, as another film that was found lies 0.45 eV a cell (28 meV per cation) lower in r²SCAN+rVV10, at the same lattice. Of the 96 bonds that that one's middle has as cut, it has broken 12, and it has made 0 new. As vectors they lie 0.36 Å from the crystal's, and have 120% of the differences between their lengths. The coordination there is 6.3. So it has left its phase, as it was cut. Of the compound's crystals that we calculated, each turned and strained to fit, the nearest to its middle is tetragonal (P4₂/nmc), with the atoms a root-mean-square 0.20 Å off, and the next is cubic P-43m (the rhombohedral R3m phase before any strain), at 0.28 Å. That is no close fit.", "energies": {"about": "The film's energy over that of its crystal and the gases, for the area of its two faces, so it's their mean. The cell takes up 2 NH3 and gives off 2 H2O, as free molecules at 0 K.", "surface_energy_J_per_m2": {"r²SCAN+rVV10": 2.199, "r²SCAN": 1.971, "PBEsol": 1.803, "LDA": 2.07, "one-shot HSE06": 1.819, "HSE06": 1.818, "spread_as_percent_of_the_main_value": 18}, "the_compound's_usual_phase": "monoclinic (P2₁/c)", "the_film's_energy_over_that_phase's_crystal_and_the_gases_meV_per_cation": {"r²SCAN+rVV10": 702.6, "r²SCAN": 655.1, "PBEsol": 604.9, "LDA": 658.8, "one-shot HSE06": 627.6, "HSE06": 626.0}, "its_own_crystal's_part_of_that_meV_per_cation": {"r²SCAN+rVV10": 60.9, "r²SCAN": 79.8, "PBEsol": 78.7, "LDA": 54.7, "one-shot HSE06": 96.6, "HSE06": 95.3}, "coverage": "2.67 × (O replaced by NH) per nm²", "energy_of_the_change_from_the_bare_film_eV": {"for": "each (O replaced by NH)", "r²SCAN+rVV10": 1.439, "r²SCAN": 1.539, "PBEsol": 1.423, "LDA": 1.421, "one-shot HSE06": 1.528, "HSE06": 1.528, "methods_agree_on_the_sign": "yes"}}, "r²SCAN+rVV10_stress": {"about": "The film's stress beyond its crystal's, as the mean of its two faces. It's positive where a face would shrink, and x is along the cell's first axis.", "surface_stress_N_per_m": {"xx": 1.43, "yy": 7.35, "xy": 0.02}}, "levels_eV": {"the_top's_vacuum_over_the_bottom's": {"r²SCAN+rVV10": 0.03, "r²SCAN": 0.03, "PBEsol": 0.02, "LDA": 0.02, "HSE06": 0.03}, "about_the_edges": "Against the vacuum beside each face. The film's own edges are its last filled and first empty levels, wherever in the film they lie. The crystal's edges are those of the bulk, placed by the mean potential at the middle layers' cations, so they leave out surface states and confinement.", "the_film's_own_edges": {"r²SCAN+rVV10": {"top": {"ionisation_energy": 5.96, "electron_affinity": 2.07}, "bottom": {"ionisation_energy": 5.93, "electron_affinity": 2.04}, "gap": 3.89}, "one-shot HSE06": {"top": {"ionisation_energy": 6.61, "electron_affinity": 1.6}, "bottom": {"ionisation_energy": 6.59, "electron_affinity": 1.58}, "gap": 5.01}, "HSE06": {"top": {"ionisation_energy": 6.52, "electron_affinity": 1.61}, "bottom": {"ionisation_energy": 6.49, "electron_affinity": 1.58}, "gap": 4.92}}, "the_crystal's_edges": {"r²SCAN+rVV10": {"top": {"ionisation_energy": 6.52, "electron_affinity": 1.94}, "bottom": {"ionisation_energy": 6.49, "electron_affinity": 1.91}, "gap": 4.58}, "one-shot HSE06": {"top": {"ionisation_energy": 7.24, "electron_affinity": 1.45}, "bottom": {"ionisation_energy": 7.21, "electron_affinity": 1.42}, "gap": 5.79}, "HSE06": {"top": {"ionisation_energy": 7.14, "electron_affinity": 1.45}, "bottom": {"ionisation_energy": 7.11, "electron_affinity": 1.42}, "gap": 5.69}}}, "r²SCAN+rVV10_structure": {"about": "Coordinations are Hoppe's effective ones, with their weighted bond lengths. An anion's charge is Bader's, with its hydrogens'. A face's anions are those down to 1.2 Å under its outer layer of cations.", "space_group_within_0.05_A": "P1", "its_cut_leaves_two_like_faces": true, "the_crystal": {"coordination": 6.7, "bond_A": 2.156, "bader_charge_e": 2.69, "anions": ["8 O on 4 cations at 2.23 Å, -1.34 e"]}, "layers_of_cations_from_the_top": {"coordination": [5.5, 6.6, 7.1, 6.7, 6.9, 6.9, 6.6, 5.5], "bond_A": [2.132, 2.164, 2.192, 2.166, 2.173, 2.181, 2.165, 2.129], "bader_charge_e": [2.58, 2.63, 2.67, 2.69, 2.69, 2.66, 2.63, 2.58]}, "spacings_between_them_A": [1.486, 1.925, 1.784, 1.799, 1.799, 1.914, 1.492], "their_changes_from_the_crystal's_percent": [-17.3, 7.1, -0.7, 0.1, 0.1, 6.5, -17.0], "each_face's_anions_and_any_foreign_ones_inside": {"top": ["3 O on 3 cations at 2.16 Å, -1.33 e", "1 OH on 2 cations at 2.29 Å, -0.74 e"], "bottom": ["3 O on 3 cations at 2.16 Å, -1.33 e", "1 OH on 2 cations at 2.29 Å, -0.74 e"], "inside": ["2 N on 4 cations at 2.17 Å, -1.67 e"]}, "cell_A": [[5.204, 0.0, 0.0], [0.0, 7.189, 0.0], [0.0, 0.0, 28.3]], "fractional_positions": {"H": "0.6962 0.4915 0.7531; 0.8037 0.7476 0.2469", "O": "0.8817 0.4935 0.7497; 0.3059 0.0032 0.7287; 0.8359 0.0029 0.7258; 0.3183 0.4955 0.7184; 0.8041 0.2757 0.6642; 0.2967 0.7732 0.6565; 0.3042 0.2235 0.6559; 0.6988 0.0053 0.6013; 0.2118 0.4986 0.6012; 0.7203 0.4957 0.5903; 0.1834 0.9987 0.5845; 0.2873 0.7346 0.5330; 0.7820 0.7678 0.5321; 0.7894 0.2278 0.5317; 0.2830 0.2635 0.5308; 0.2066 0.9920 0.4729; 0.7092 0.4849 0.4702; 0.7098 0.0097 0.4652; 0.2048 0.5117 0.4639; 0.3187 0.2425 0.4153; 0.7801 0.7354 0.4088; 0.2853 0.7584 0.3996; 0.8014 0.2658 0.3987; 0.2023 0.4771 0.3452; 0.2010 0.0261 0.3419; 0.6995 0.5279 0.3342; 0.1805 0.7449 0.2813; 0.6630 0.2533 0.2737; 0.1922 0.2613 0.2711; 0.6178 0.7500 0.2498", "Zr": "0.0603 0.7504 0.7156; 0.0824 0.2429 0.7151; 0.5719 0.9924 0.6724; 0.5027 0.5043 0.6533; 0.9945 0.7527 0.5965; 0.9971 0.2439 0.5931; 0.4947 0.0019 0.5333; 0.4974 0.4981 0.5302; 0.9958 0.7558 0.4712; 0.0000 0.2477 0.4652; 0.4947 0.4959 0.4064; 0.5090 0.0013 0.4029; 0.9972 0.7569 0.3468; 0.9279 0.2469 0.3272; 0.4178 0.4980 0.2844; 0.4405 0.0045 0.2841", "N": "0.7948 0.7219 0.6647; 0.7061 0.9756 0.3355"}}, "notes_on_the_results": {"doubts": ["No barrier towards the lower film was calculated, so this one may only rest on a shoulder on the way there.", "The bare film leaves this phase, so the energy of the change from it includes that, and is only rough. "]}, "run_times": ["a crystal's r²SCAN+rVV10 relaxation in VASP, with steps from PET-MAD, 10 runs (12 to 24 atoms): 274 to 1,537 s each on 16 vCPUs (AMD EPYC, Intel Xeon).", "a search of the faces with the learned potential PET-MAD, 5 runs (48 to 50 atoms): 190 to 466 s each on 16 vCPUs (AMD EPYC, Intel Xeon).", "a film's r²SCAN+rVV10 relaxation in VASP, with steps from PET-MAD, 15 runs (48 to 50 atoms): 285 to 2,186 s each on 16 vCPUs (AMD EPYC, Intel Xeon).", "relaxations with the learned potential PET-MAD, 5 runs (48 to 50 atoms): 48 to 116 s each on 8 vCPUs (AMD EPYC, Intel Xeon).", "a film's single points in VASP, in r²SCAN+rVV10, r²SCAN, PBEsol and the LDA, with Bader's charges by critic2, 2 runs (48 to 50 atoms): 567 to 654 s each on 16 vCPUs (AMD EPYC).", "a film's one-shot HSE06 single point in VASP, after one in r²SCAN+rVV10, 2 runs (48 to 50 atoms): 587 to 696 s each on 16 vCPUs (AMD EPYC, Intel Xeon).", "a film's HSE06 single point in VASP, after one in r²SCAN+rVV10, 2 runs (48 to 50 atoms): 3,158 to 3,706 s each on 32 vCPUs (AMD EPYC, Intel Xeon).", "a crystal's single points in VASP, in r²SCAN+rVV10, r²SCAN, PBEsol and the LDA, with Bader's charges by critic2 (12 atoms): 193 s on 8 vCPUs (AMD EPYC).", "a crystal's one-shot HSE06 single point in VASP, after one in r²SCAN+rVV10, 3 runs (12 atoms): 183 to 250 s each on 8 vCPUs (AMD EPYC).", "a crystal's HSE06 single point in VASP, after one in r²SCAN+rVV10, 3 runs (12 atoms): 925 to 1,148 s each on 32 vCPUs (AMD EPYC).", "a crystal's single points in VASP, in r²SCAN+rVV10, r²SCAN, PBEsol and the LDA, with Bader's charges by critic2, 2 runs (12 atoms): 155 to 179 s each on 16 vCPUs (AMD EPYC).", "a crystal's r²SCAN+rVV10 relaxation in VASP, with steps from PET-MAD, 2 runs (12 atoms): 330 to 446 s each on 8 vCPUs (Intel Xeon).", "a molecule's r²SCAN+rVV10 relaxation in VASP, and its single points in the other functionals, 2 runs (3 to 4 atoms): 344 to 457 s each on 16 vCPUs (AMD EPYC, Intel Xeon)."]}